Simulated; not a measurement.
{"formula": "Sc2Fe2GeSiB", "space_group": "Cm", "property": "magnetic ordering temperature, exchange couplings and magnons", "method": {"name": "r²SCAN linear response, with a classical Monte Carlo", "program": "The DFT code and UppASD 6.0.2"}, "notes": ["The spins are turned slightly, with all the electrons free to relax, and the energy is mapped on E = −Σ J e·e over pairs of unit vectors, so a positive J favours parallel spins.", "The Curie–Weiss temperature is much rougher than an ordering temperature, and can have the wrong sign where couplings compete.", "A coupling's neighbours are the number of such pairs that an atom of its first site has, on average.", "An element's sites are numbered as they come in the structure.", "The remaining notes are on the crystal's structure and ground state.", "r²SCAN puts the magnetic metals Cr, Fe and Co too low in energy beside many of their compounds, so one that has been made can seem unstable, most of all where that element is among its competing phases.", "r²SCAN can give a metal moments that are too large, or that the real one lacks, and can choose the wrong order."], "caution": "Some of these results are doubtful; see the notes after them.", "structure": {"cell": {"a": 10.336, "b": 3.922, "c": 6.462, "beta": 129.16}, "sites": [["Sc", "2a", 0, 0, 0], ["Sc", "2a", 0.1175, 0, 0.5828], ["Fe", "2a", 0.3429, 0, 0.1766], ["Fe", "2a", 0.7661, 0, 0.3911], ["Ge", "2a", 0.4058, 0, 0.5948], ["Si", "2a", 0.7188, 0, 0.9986], ["B", "2a", 0.5553, 0, 0.2861]], "relaxed_in": "r²SCAN", "starting_structure": "a calculated one from the Open Quantum Materials Database"}, "values": {"curie_temperature_K": 275, "mean_field_temperature_K": 460, "curie_weiss_temperature_K": -773, "model_keeps_the_order": true, "magnon_bandwidth_meV": 314, "mean_spins_with_what_they_induce_μB": {"Fe1": 0.79, "Fe2": 0.89}, "chief_couplings": [{"pair": "Fe1–Fe2", "distance_Å": 2.79, "neighbours": 2, "spins": "opposed", "J_meV": -34.2}, {"pair": "Fe1–Fe2", "distance_Å": 3.66, "neighbours": 1, "spins": "opposed", "J_meV": -49.7}, {"pair": "Fe1–Fe2", "distance_Å": 6.21, "neighbours": 2, "spins": "opposed", "J_meV": -6.9}, {"pair": "Fe1–Fe2", "distance_Å": 6.21, "neighbours": 2, "spins": "opposed", "J_meV": -0.7}, {"pair": "Fe1–Fe1", "distance_Å": 3.92, "neighbours": 2, "spins": "parallel", "J_meV": -9.8}, {"pair": "Fe2–Fe2", "distance_Å": 3.92, "neighbours": 2, "spins": "parallel", "J_meV": -11.3}, {"pair": "Fe2–Fe2", "distance_Å": 5.53, "neighbours": 4, "spins": "parallel", "J_meV": -4.8}]}, "ground_state": {"method": "r²SCAN", "program": "dft", "energy_above_hull_meV_per_atom": 166, "magnetic_order": "ferrimagnetic"}, "notes_on_the_results": {"notes": ["In this calculation it is a metal.", "All of one atom's couplings add up to: Fe1 +118, Fe2 +120 meV. In such a sum each counts as positive where it favours this order. The model fades them out between 12 and 24 Å, and each sum is of the faded ones, though the chief couplings are given whole. In the model, parallel spins lie 160 meV per spin above this order, with the structure held.", "In the model this order is stable against every small turn, so no spiral, canting or other order lies lower.", "Moments this small change their size as they turn, which the model leaves out, so the temperatures may be wrong by a factor of two or more. Couplings that oppose this order cancel 32% of those that favour it. The Monte Carlo's figure is sensitive to errors in that share. In a ferrimagnet the Curie–Weiss temperature describes only the susceptibility far above the transition, and says little about the transition itself.", "The magnons are from linear spin-wave theory without anisotropy, and the long waves' energy doesn't go as the square of their wavevector, so no stiffness is given for them. The higher magnons would be broadened by the electrons' spin flips. The model holds these small moments at a fixed size, so its magnons may be far off.", "The response is on a k-mesh of 1,080 points, with a smearing of 0.1 eV.", "A metal's distant couplings converge slowly. In our test on 142 metals of up to 16 atoms, by the force theorem, a k-mesh 1.5 times as fine, with the couplings faded out by 36 Å, changed the mean-field temperature by a median 1%. It changed those stiffnesses and magnon speeds that we would give as values by a median 3%, and one in ten by over 14%, and it reversed the order's stability against small turns in 9 of the metals."]}, "run_times": {"this_property": ["r²SCAN single point (7 atoms, 180 k-points, spin-polarised, light settings): 16 s on 4 vCPUs (Intel Xeon).", "r²SCAN single point with exchange couplings (7 atoms, 1,080 k-points, spin-polarised): 22 min on 8 vCPUs (Intel Xeon).", "UppASD, classical Heisenberg Monte Carlo temperature scan with the model's ground state and spin waves (2 spins and 1,121 couplings per cell, supercells of some thousands of spins): 3.2 min on 4 vCPUs (AMD EPYC).", "Together these used 3.2 vCPU-hours."]}}